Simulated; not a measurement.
{"formula": "Pt5Ga", "space_group": "Cmmm", "property": "optical response and colour of a metal", "method": {"name": "r²SCAN", "program": "dft", "known_error": "In our tests on 21 metals, its reflectance near 633 nm missed the measured one by 4 percentage points in the median, but by 19 to 28 in copper, TiN and AuAl₂, and in an earlier test by 38 in VN."}, "notes": ["The spectrum is that of independent particles, without local fields or spin–orbit coupling. The free electrons' damping isn't calculated, but taken as 0.1 eV. The transitions between bands are smeared by 0.1 eV, and their lifetimes, which would smooth peaks and dips, are left out.", "A reflectance is a flat surface's at normal incidence, and the colour is that of its mirror reflection in daylight. They and ε are means over polarisations. The film is free-standing and has that mean ε, and the sunlight is AM1.5G. The sphere is far smaller than the wavelength, and a value for a range is a mean over photon energy.", "The lowest plasmon is taken as the first energy at which ε₁ rises through zero with an ε₂ under 2, or under 5 if that zero is sharp."], "structure": {"cell": {"a": 3.946, "b": 11.691, "c": 3.917}, "sites": [["Pt", "2a", 0, 0, 0], ["Pt", "4i", 0, 0.3339, 0], ["Pt", "4j", 0, 0.16, 0.5], ["Ga", "2c", 0.5, 0, 0.5]], "relaxed_in": "r²SCAN", "starting_structure": "a calculated one from the Alexandria database"}, "values": {"unscreened_plasma_energy_of_free_electrons_eV": 4.71, "least_unscreened_plasma_energy_over_polarisations_eV": 4.06, "polarisation_of_plasmon_and_onset": "along a", "lowest_plasmon_eV": null, "interband_onset_eV": null, "reflectance_percent": {"450 nm": 64, "550 nm": 66, "633 nm": 68, "650 nm": 68}, "permittivity_at_633_nm": {"ε1": -11, "ε2": 33}, "interband_ε2": {"0.5 eV": 90, "0.75 eV": 74, "1 eV": 47, "1.25 eV": 40, "1.5 eV": 37, "2 eV": 31, "3 eV": 13, "5 eV": 6.0}, "plasmonic_quality_−ε1/ε2_at_633_nm": 0.34, "colour_CIELAB": {"L*": 85, "a*": -1, "b*": 2, "C*": 2}, "sunlight_absorbed_by_an_opaque_piece_percent": 32, "daylight_through_a_10_nm_film_percent": 15, "width_of_hyperbolic_range_eV": 0.0, "absorption_of_a_small_sphere_in_water_um2_per_um3": {"400 to 700 nm": 12, "700 to 1350 nm": 3.4}, "mean_interband_ε2_from_800_to_2500_nm": 55}, "ground_state": {"method": "r²SCAN", "program": "dft", "energy_above_hull_meV_per_atom": 21, "magnetic_order": "none"}, "notes_on_the_results": {"notes": ["The free electrons' plasma energy is 4.71 eV (5.2 along a, 4.1 along b and 4.8 along c). The plasmon is given for light polarised along a, where the crystal conducts best. That polarisation's ε₁ first rises through zero at 5.71 eV, but with an ε₂ of 5.3 that is too damped to count as a plasmon. That polarisation has no plasmon up to 24 eV.", "For light polarised along a, the ε₂ of the transitions between bands is already over 1 at 0.3 eV, the lowest energy that is looked at, so no onset is given.", "At 633 nm, depending on the polarisation, it reflects 67% along a, 69% along b and 67% along c, a contrast of 2 points.", "The absorption of a small sphere of it in water has no strong, clear peak between 0.5 and 5 eV, but rises to 74 μm² per μm³ by 5 eV. The sphere's plasmon needs ε₁ near −3.5 and a small ε₂.", "From 0.85 eV to 1.43 eV, ε₁ is negative for one polarisation and positive for another, and that is the widest of several such stretches. But to count as hyperbolic it has to be larger in size than ε₂ in both, and no such range is 0.05 eV wide. Within that stretch it comes nearest at 1.16 eV, where ε is −25 + 43i along a, 12 + 50i along b and −20 + 37i along c."]}, "run_times": {"this_property": ["r²SCAN single point with independent-particle optics (6 atoms, 648 k-points, 324-point k-mesh for the optics, 107 bands, k·p interpolation between the k-points): 78 s on 4 vCPUs (AMD EPYC)."]}}